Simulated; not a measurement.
{"formula": "SrRhZn2", "space_group": "R-3m", "property": "electric field gradients and quadrupole couplings", "method": {"name": "r²SCAN", "program": "dft", "known_error": "In our tests on 74 crystals, 83 quadrupole couplings of various elements lay typically 10% from the measured ones, and within 25% four times in five, though small ones can be far off."}, "notes": ["The gradients are for atoms at rest. Vzz is the tensor's principal value of largest size. A coupling is the size of eQVzz/h, for the isotope's tabulated quadrupole moment Q (Stone, IAEA, INDC(NDS)-0833, 2021)."], "caution": "Some of these results are doubtful; see the notes after them.", "structure": {"cell": {"a": 4.3, "c": 16.251}, "sites": [["Sr", "3a", 0, 0, 0], ["Rh", "3b", 0, 0, 0.5], ["Zn", "6c", 0, 0, 0.1962]], "relaxed_in": "r²SCAN", "starting_structure": "a calculated one from the Alexandria database"}, "values": {"sites": {"Sr": {"Vzz_1e21_V_per_m2": -5.9, "asymmetry": 0.0, "isotope": "87Sr", "quadrupole_coupling_size_MHz": 43.5, "highest_NQR_line_MHz": 7.26}, "Rh": {"Vzz_1e21_V_per_m2": 1.97, "asymmetry": 0.0}, "Zn": {"Vzz_1e21_V_per_m2": 7.33, "asymmetry": 0.0, "Vzz_axis": "along c", "isotope": "67Zn", "quadrupole_coupling_size_MHz": 21.6, "highest_NQR_line_MHz": 6.48}}}, "ground_state": {"method": "r²SCAN", "program": "dft", "energy_above_hull_meV_per_atom": 17, "magnetic_order": "none"}, "notes_on_the_results": {"notes": ["At Sr and Rh, a coarser mesh of k-points may change the gradient by up to a quarter, or by 0.04 × 10²¹ V/m² where it is small.", "The remaining notes are on the crystal's structure and ground state.", "The crystal lies 17 meV per atom above another structure of this formula, one from Alexandria in space group Pnma."]}, "run_times": {"this_property": ["r²SCAN single point with electric field gradients, 2 runs (4 atoms): 22 s (12,544 k-points) and 23 s (5,324 k-points) on 16 vCPUs (Intel Xeon)."]}}